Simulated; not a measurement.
{"formula": "KScTeSe", "space_group": "R3m", "property": "orbital make-up of the electronic states", "method": {"name": "r²SCAN+rVV10, with Löwdin's projections of the states", "program": "our DFT code", "known_error": "In our tests on 61 crystals, our DFT code and VASP agreed within 0.05 eV on a centre and 1 point on a share nine times in ten, but another choice of orbitals often changes a share by 10 to 60% of itself, and typically moves a centre by 0.1 eV, or by 0.3 for an early metal's d and 0.7 for a metal's p."}, "notes": ["Our DFT code projects the states on free atoms' orbitals, made orthogonal by Löwdin's method, and our own script averages over energy, so counts and shares are approximate.", "A shell's centre is the mean energy of the middle 80% of its filled states, over all its element's atoms, and its marks are the means around their 10% and 90% points. Its count includes its share of the bonds, so a formally empty shell has one too.", "Energies are from the valence-band top, and states are counted down to −17 eV. A shell may have gaps between its marks, so its centre is a mean and needn't be a level. Weight in a distant band can pull a mark far out, and the centre too.", "The shares of the highest filled and the lowest empty state are means over any states that are degenerate with them. Those within 0.3 eV can differ, since a flatter band nearby can outweigh that state.", "The rest of the states lies in shells that aren't named, such as most elements' outer s, or in no orbital, as between the atoms. Most metals' empty p shells aren't projected on, so their neighbours' counts and shares take in part of that weight.", "The d shell of Sc is wide enough to take in part of the neighbours' states, so its weight in the filled states can be too high.", "These states are calculated without spin–orbit coupling, which would split Se 4p and Te 5p.", "The remaining notes are on the crystal's structure and ground state.", "Without spin–orbit coupling, a narrow gap in r²SCAN+rVV10 of a compound of Sb, Te, Hg or Tl can be too wide as well as too narrow.", "With spin–orbit coupling a gap in r²SCAN+rVV10 is usually too narrow, so it needn't be nearer the real one than the gap without."], "values": {"filled_shells": {"K 3p": {"electrons_per_atom": 6.0, "centre_eV": -14.2, "lower_mark_eV": -14.3, "upper_mark_eV": -14.1}, "Sc 3d": {"electrons_per_atom": 1.6, "centre_eV": null, "lower_mark_eV": null, "upper_mark_eV": -1.1}, "Te 5s": {"electrons_per_atom": 1.8, "centre_eV": -10.46, "lower_mark_eV": -10.8, "upper_mark_eV": -9.7}, "Te 5p": {"electrons_per_atom": 4.9, "centre_eV": -2.0, "lower_mark_eV": -3.5, "upper_mark_eV": -0.9}, "Se 4p": {"electrons_per_atom": 5.0, "centre_eV": -2.65, "lower_mark_eV": -3.7, "upper_mark_eV": -1.4}}, "shares_within_0.3_eV_of_the_valence_band_top_percent": {"Te 5p": 67, "Se 4p": 22, "Sc 3d": 10, "the rest": 2}, "shares_within_0.3_eV_of_the_conduction_band_bottom_percent": {"Sc 3d": 82, "Se 4p": 4, "Te 5p": 2, "the rest": 11}, "shares_of_the_highest_filled_state_percent": {"Te 5p": 68, "Se 4p": 25, "Sc 3d": 5, "the rest": 1}, "shares_of_the_lowest_empty_state_percent": {"Sc 3d": 81, "Se 4p": 3, "Te 5p": 1, "the rest": 14}}, "structure": {"cell": {"a": 4.118, "c": 23.435}, "sites": [["K", "3a", 0, 0, 0], ["Sc", "3a", 0, 0, 0.4884], ["Te", "3a", 0, 0, 0.2277], ["Se", "3a", 0, 0, 0.7616]], "relaxed_in": "r²SCAN+rVV10", "starting_structure": "a calculated one from the Open Quantum Materials Database"}, "ground_state": {"method": "r²SCAN+rVV10", "program": "our DFT code", "energy_above_hull_meV_per_atom": 16, "magnetic_order": "none"}, "notes_on_the_results": {"notes": ["Part of Sc 3d lies far down, among the s bands, which pull its lower mark down to −7.2 eV, and can pull its centre too, which comes out at −2.42 eV, so neither is given as a value.", "The highest energy at which K 3p holds most of the states is −14.06 eV, and the next band begins 1.10 eV above that."]}, "run_times": {"this_property": ["Our DFT code, r²SCAN+rVV10 single point with density of states (4 atoms, 7×7×7 k-mesh, 16×16×16 k-mesh for the density of states): 32 s on 16 vCPUs (Intel Xeon)."]}}